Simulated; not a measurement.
{"formula": "ZnNiP4O12", "space_group": "C2/c", "property": "dielectric response", "method": {"name": "r²SCAN+U (U = 2.4 eV on Ni) finite displacements for the vibrations and the Born charges, by forces and Berry phases, and HSE06 perturbation theory for the electronic permittivity, at 0 K, in its magnetic order", "program": "dft", "known_error": "In our tests of this method on magnetic insulators in which HSE06 gave a value, most of them with a U, the electronic permittivity was typically 5% from the measured one (12 crystals, whose mean errors reached 10%), and the static one typically 7% (15, many measured at room temperature, whose mean errors reached 21%)."}, "notes": ["Perturbation theory here doesn't take r²SCAN with spin, so the electronic permittivity is HSE06's, on the same structure.", "The indices and the reflectance, at normal incidence, hold well below the gap and above the vibrations, and the polarisability is by Clausius and Mossotti's relation. A single permittivity is a mean over directions, and the single index and the reflectance follow from the mean electronic permittivity. The principal indices are listed lowest first, and the birefringence is their spread.", "Tensors have x along a and y in the plane of a and b, and a Born tensor is that of the atom at its site's listed position, with a row for each direction of the field. An element's sites are numbered in the structure's order.", "The listed frequencies are harmonic, at Γ and transverse, with each degenerate set given once. Stability away from Γ wasn't calculated.", "The remaining notes are on the crystal's structure and ground state.", "In our tests on oxides of divalent Mn or Ni, the gap in r²SCAN with a U was mostly too narrow, by up to 1.8 eV.", "r²SCAN+U can choose the wrong magnetic order, or give one to a crystal that really has none."], "structure": {"cell": {"a": 11.695, "b": 8.265, "c": 9.898, "beta": 118.53}, "sites": [["Zn", "4e", 0, 0.5514, 0.25], ["Ni", "4c", 0.25, 0.25, 0], ["P", "8f", 0.01, 0.2374, 0.4777], ["P", "8f", 0.1966, 0.0071, 0.6981], ["O", "8f", 0.034, 0.3808, 0.4074], ["O", "8f", 0.0498, 0.2563, 0.9174], ["O", "8f", 0.0749, 0.1093, 0.1536], ["O", "8f", 0.1447, 0.1433, 0.5677], ["O", "8f", 0.2019, 0.4148, 0.8232], ["O", "8f", 0.2344, 0.0749, 0.8508]], "relaxed_in": "r²SCAN+U (U = 2.4 eV on Ni)", "starting_structure": "a calculated one from the Materials Project"}, "values": {"static_permittivity": 6.13, "electronic_permittivity": 2.67, "ionic_permittivity": 3.47, "refractive_index": 1.63, "principal_refractive_indices": [1.622, 1.636, 1.64], "birefringence": 0.018, "reflectance_below_the_gap": 0.058, "electronic_polarisability_Å3_per_formula_unit": 17.9, "static_permittivity_tensor": [[6.39, 0, 0.64], [0, 6.15, 0], [0.64, 0, 5.86]], "electronic_permittivity_tensor": [[2.64, 0, 0.02], [0, 2.69, 0], [0.02, 0, 2.67]], "born_charges_e": [{"site": "Zn", "mean": 2.61, "tensor": [[2.55, 0, -0.12], [0, 2.63, 0], [0.09, 0, 2.64]]}, {"site": "Ni", "mean": 2.23, "tensor": [[2.22, 0, -0.17], [-0.1, 2.14, -0.03], [-0.23, 0.27, 2.34]]}, {"site": "P1", "mean": 3.63, "tensor": [[3.55, 0.26, 0.14], [-0.41, 3.88, 0.2], [0.17, -0.31, 3.45]]}, {"site": "P2", "mean": 3.64, "tensor": [[3.5, -0.69, 0.4], [0.04, 3.76, 0.19], [0.3, 0.23, 3.67]]}, {"site": "O1", "mean": -1.49, "tensor": [[-1.19, -0.43, 0.29], [-0.34, -1.89, 0.52], [0.22, 0.58, -1.4]]}, {"site": "O2", "mean": -1.61, "tensor": [[-2.03, -0.05, 0.31], [-0.35, -1.28, 0.41], [0.33, 0.23, -1.53]]}, {"site": "O3", "mean": -1.74, "tensor": [[-1.6, 0.71, -0.54], [0.77, -2.05, 0.87], [-0.54, 0.8, -1.57]]}, {"site": "O4", "mean": -1.72, "tensor": [[-1.43, 0.67, -0.64], [0.53, -1.92, 0.89], [-0.57, 0.91, -1.81]]}, {"site": "O5", "mean": -1.65, "tensor": [[-2.15, -0.63, 0.07], [-0.45, -1.49, 0.38], [-0.08, 0.27, -1.31]]}, {"site": "O6", "mean": -1.47, "tensor": [[-1.03, 0.2, 0.13], [0.19, -1.38, -0.65], [0.23, -0.67, -2.0]]}], "infrared_active_frequencies_cm-1": [94, 103, 132, 135, 143, 148, 162, 167, 181, 194, 206, 207, 221, 230, 243, 245, 256, 266, 294, 307, 325, 335, 342, 346, 368, 369, 405, 413, 454, 458, 494, 495, 514, 533, 545, 565, 575, 582, 708, 709, 731, 734, 997, 1008, 1009, 1024, 1079, 1097, 1105, 1105, 1281, 1285, 1291, 1327], "permittivity_that_each_adds": [0.12, 0.01, 0.17, 0.0, 0.06, 0.4, 0.01, 0.19, 0.2, 0.01, 0.1, 0.06, 0.07, 0.0, 0.09, 0.25, 0.13, 0.04, 0.03, 0.07, 0.02, 0.02, 0.02, 0.02, 0.01, 0.03, 0.01, 0.0, 0.01, 0.02, 0.24, 0.21, 0.06, 0.0, 0.06, 0.01, 0.02, 0.01, 0.03, 0.01, 0.03, 0.01, 0.22, 0.03, 0.01, 0.14, 0.07, 0.0, 0.0, 0.0, 0.01, 0.01, 0.09, 0.04], "other_optical_frequencies_cm-1": [73, 88, 97, 105, 126, 143, 143, 167, 175, 187, 204, 211, 224, 236, 242, 278, 280, 314, 329, 345, 346, 381, 386, 401, 409, 432, 443, 448, 450, 501, 530, 567, 567, 594, 601, 658, 677, 786, 810, 913, 914, 1033, 1039, 1061, 1072, 1128, 1148, 1279, 1282, 1311, 1339], "highest_polar_longitudinal_frequency_cm-1": 1372}, "ground_state": {"method": "r²SCAN+U", "program": "dft", "energy_above_hull_meV_per_atom": 2, "magnetic_order": "antiferromagnetic"}, "notes_on_the_results": {"notes": ["Of the 3.47 that the ions add to the mean permittivity, 0.40 comes from the vibration at 148 cm⁻¹ (kinetic energy 53% Zn and 37% O). The lowest vibration that adds 0.1 or more is at 94 cm⁻¹ (68% O and 28% P), and adds 0.12. The polar vibrations' mean frequency, weighted by what each adds and taken over inverse squares, is 211 cm⁻¹.", "The lowest optical vibration's kinetic energy is 91% O, and the highest one's 59% O and 41% P.", "The structure's symmetry forbids piezoelectricity.", "For comparison, the crystal was relaxed again and calculated wholly in PBEsol, with a U of 6.2 eV on Ni. Its volume there is 0.7% larger. That gives a mean electronic permittivity of 2.90 and a static one of 6.65, with the lowest vibration at 70 cm⁻¹. That relaxation, and any run in PBEsol with phonons or Berry phases, count in this record's times, but not in its values."]}, "run_times": {"this_property": ["r²SCAN+U finite-difference Γ-point phonons with their ground state (36 atoms, 30 k-points, spin-polarised): 99 min on 16 vCPUs (AMD EPYC).", "r²SCAN+U single point with Berry-phase polarisation, 55 runs (36 atoms, 4×4×4 k-mesh, spin-polarised): 2.7 to 6.9 min each on 16 vCPUs, summing to 3.5 h.", "HSE06 single point (36 atoms, 9 k-points, spin-polarised): 33 s on 16 vCPUs (AMD EPYC).", "HSE06 DFPT permittivity and Born charges with their ground state (36 atoms, 9 k-points, spin-polarised): 15 min on 32 vCPUs (AMD EPYC).", "PBEsol+U single point, 2 runs (36 atoms, spin-polarised): 12 s (30 k-points) and 40 s (100 k-points) on 16 vCPUs (AMD EPYC).", "PBEsol+U relaxation (36 atoms, 30 k-points, spin-polarised, 7 steps): 28 s on 16 vCPUs (AMD EPYC).", "PBEsol+U single point with band energies, 2 runs (36 atoms, 100 k-points, spin-polarised): 54 s (bands at 100 k-points) and 61 s (bands at 123 k-points) on 16 vCPUs (AMD EPYC).", "PBEsol+U DFPT Γ-point phonons, permittivity and Born charges with their ground state (36 atoms, 30 k-points, spin-polarised): 64 min on 16 vCPUs (AMD EPYC).", "Together these used 109 vCPU-hours."]}}